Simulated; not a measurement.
{"formula": "Ba2SrMgO", "space_group": "P4/mmm", "property": "magnetic ground state among collinear orders", "method": {"name": "r²SCAN+rVV10", "program": "dft", "known_error": "On metals with no moment on V to Ni or in an f shell in our tests, it told rightly whether a magnet has a net moment or is an antiferromagnet in 4 of 7, gave moments to 7 of 18 that have no magnetic order, and made weak magnets' moments several times too large. Its competing phases and elements may have used any of our builds. Put on one zero, their energies agreed within 0.13 meV per atom in nine of ten, but about one magnetic run in fifty ended in another state."}, "notes": ["The moments are spins alone, and a site's is that within a sphere whose radius is about 0.4 of its atom's shortest bond."], "caution": "Some of these results are doubtful; see the notes after them.", "structure": {"cell": {"a": 5.659, "c": 5.117}, "sites": [["Ba", "2e", 0, 0.5, 0.5], ["Sr", "1a", 0, 0, 0], ["Mg", "1c", 0.5, 0.5, 0], ["O", "1b", 0, 0, 0.5]], "relaxed_in": "r²SCAN+rVV10", "starting_structure": "a calculated one from the Alexandria database"}, "values": {"magnetic_order": "antiferromagnetic", "kind_of_order_is_decided_in_this_method": true, "net_moment_μB_per_formula_unit": 0.0, "site_moments_μB": {"Mg": [0.27, -0.27]}, "list_of_orders": [{"order": "the ground state's order (spins opposed in all of the Mg–Mg pairs at 5.12 Å)", "energy_meV_per_magnetic_atom": -24}, {"order": "parallel spins (0.1 μB on Mg)", "energy_meV_per_magnetic_atom": -1.8}, {"order": "no moments", "energy_meV_per_magnetic_atom": 0}]}, "ground_state": {"method": "r²SCAN+rVV10", "program": "dft", "energy_above_hull_meV_per_atom": 86}, "notes_on_the_results": {"notes": ["By their coarse meshes of k-points, the list's energies can be several meV off.", "Spins are opposed in all of the Mg–Mg pairs at 5.12 Å and in none at 5.66 Å. The spins form alternating (001) layers, 5.1 Å apart. Only some starts reach its moments, and DFT often gives such a metal moments that the real one lacks, so this one's may not be real.", "This is the lowest state found from seven collinear starts. The list's distances and energies, per Mg, are from rougher runs with fewer k-points, on the structure relaxed from parallel spins. With the full k-points, and relaxed only where that promised a gain, this state lies 14.9 meV per Mg below the state without moments. Relaxing this order promised next to no gain, so its structure is the one to which the parallel start relaxed."]}}